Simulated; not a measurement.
{"formula": "TiPt", "space_group": "Pmma", "property": "core-level shift in X-ray photoemission", "of": {"line": "Pt 4f", "reference": "platinum, in space group 225"}, "method": {"name": "r²SCAN without spin–orbit coupling, with a core electron lifted to the Fermi level on one atom in a supercell of 48 atoms, and the valence electrons relaxed (ΔSCF). Our own script subtracts the reference crystal's result", "program": "VASP 6.6.1", "known_error": "Our only tests on magnets were ten lines of Fe, Co, Ni, NiO, Co₃Sn₂S₂, CuBi₂O₄ and VN (to which r²SCAN gives moments), of which divalent Cu's lay 1.5 eV below the measured one, and the others from 0.7 below to 0.4 above, while in ionic oxides without moments most lines were about 1 eV too high."}, "notes": ["A positive shift is a higher binding energy than the reference's. The initial-state part is from the level's depth in the ground state, and the screening part is positive where the hole is screened less well than in the reference. Satellites, vibrations and surfaces are left out.", "The level's depth is from the crystal's own cell, and the screening part from two runs of the supercell with the same settings, with the hole and without. There the hole's atom is a species of its own, and the others may have softer PAW files.", "The reference was calculated at its measured structure.", "The remaining notes are on the crystal's structure and ground state.", "A real form can lie above another if it is made at high pressure or temperature. DFT can also misrank two forms, as r²SCAN puts rutile above anatase, and hcp Co above bcc."], "caution": "The crystal's structure or ground state is in some doubt; see the notes after the results.", "values": {"binding_energy_from_the_fermi_level_eV": 72.2, "binding_energy_shift_eV": 1.13, "initial_state_part_eV": 0.62, "screening_part_eV": 0.51, "counted_from": "the Fermi level", "reference_counted_from": "the Fermi level"}, "structure": {"cell": {"a": 4.594, "b": 2.774, "c": 4.854}, "sites": [["Ti", "2e", 0.25, 0, 0.1992], ["Pt", "2f", 0.25, 0.5, 0.687]], "relaxed_in": "r²SCAN", "starting_structure": "a calculated one from the Materials Project"}, "ground_state": {"method": "r²SCAN", "program": "our DFT code", "energy_above_hull_meV_per_atom": 7, "magnetic_order": "antiferromagnetic", "kind_of_order_is_decided_in_this_method": false}, "notes_on_the_results": {"notes": ["The spins were started in the crystal's antiferromagnetic order. The reference, platinum, is calculated with no moments allowed, so any shift includes what the moments themselves do.", "The remaining notes are on the crystal's structure and ground state.", "The crystal lies 7 meV per atom above another structure of this formula, one built by analogy in space group P2_1/m.", "The magnetic order is undecided, since the lowest states are too close to rank with confidence. DFT often gives a metal weak moments that the real one lacks, so this one's may not be real."]}, "run_times": {"this_property": ["VASP, r²SCAN ground state with its core levels, 2 runs: 17 s (1 atom, 24×24×24 k-mesh) and 12 min (8 atoms, 728 k-points, spin-polarised) on 16 vCPUs (AMD EPYC).", "VASP, r²SCAN ΔSCF core-level binding energy from a ground state and a core-hole run, 2 runs: 4.8 min (27 atoms, 4×4×4 k-mesh) and 36 min (48 atoms, 36 k-points, spin-polarised) on 16 vCPUs (AMD EPYC).", "Together these used 14 vCPU-hours.", "Its runs, timed or not, include those on its reference."]}}